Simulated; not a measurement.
{"fragment": "AlH(acac)", "formula": "AlC5H8O2", "abbreviations": {"acac": "acetylacetonate, C5H7O2"}, "face": "Rh(111)", "about": "Part of a network of reactions for the thermal atomic layer deposition of Rh on itself. The slab was cut from the crystal at rev-vdW-DF2's lattice (a = 3.811 Å), and is 6.6 Å thick, with its lowest 50% of atoms held. In rev-vdW-DF2's tests of this slab with Cl, CO and an adatom, a finer k-mesh than the energies' moved an energy of adsorption by up to 0.01 eV (0.6%), a wider cell (where the site was the same) by 0.04 eV (2.1%), and more held layers by 0.06 eV (3.0%), where the percentages are of those energies' mean size. The clean slab has no moment in rev-vdW-DF2, but r²SCAN+rVV10 has a magnetic state that is 3 meV an atom lower, which isn't used.", "method": "Plane-wave PAW DFT. rev-vdW-DF2 made the structures and vibrations, from starts that learned potentials proposed, and r²SCAN+rVV10, optB88-vdW and RPBE are single points on those structures. optB88-vdW is close kin to rev-vdW-DF2, so their agreement shows little, and RPBE has no dispersion, so it binds large fragments too weakly. A star marks what is adsorbed. Each fragment is alone in its cell on a clean face, where a film that grows is crowded and rough. Energies are electronic, with no zero-point energy unless they say so. The slab is Rh64, with its lowest 32 atoms held, in a cell of 1.01 nm² by 25 Å, with a dipole correction. Its k-mesh is 2×2 shifted for structures and 3×3 shifted for energies, which are extrapolated from a Gaussian smearing of 0.2 eV. Each energy had a search for lower electronic states. rev-vdW-DF2's also tested for a magnet, and the other methods have spin only where it found one. Free molecules and solids were relaxed in rev-vdW-DF2 too, in cells and meshes of their own, and each method has one cutoff for them and the slab. Atoms count as bonded within 1.22 times the sum of their covalent radii plus 0.1 Å, and hollows of different stacking aren't told apart. Wavenumbers are with the slab held still, so by the reduced mass the stretch of a bond to one of its atoms is too low, by up to about half where that atom is much the lighter.", "search": "The learned potential PET-MAD relaxed 112 starts, which were made by docking it at random sites. It then tried 96 changes to the lowest. Another learned potential relaxed 144 more starts. DFT relaxed 5 of the proposed structures.", "known_errors": ["Against 9 binding energies of H, O and small molecules on Ru, Rh and Ir, derived from measurements, the mean absolute error was 0.33 eV (29% of the mean size) in rev-vdW-DF2, 0.49 (43%) in r²SCAN+rVV10, 0.33 (29%) in optB88-vdW and 0.29 (25%) in RPBE. In rev-vdW-DF2, all of them were too strong. RPBE's error is mostly that of NH₃ and two alkanes, which it binds too weakly or not at all. In rev-vdW-DF2, 7 differences between them of over 0.2 eV (0.61 on average) were 25% off, and 100% had the right sign. So rev-vdW-DF2 missed our pass mark (0.2 eV and 25%, with differences under 50% off and 85% right in sign). Trends between faces are barely tested. No measured case had a halogen, a precursor or a large ligand, or was on Mo or a compound.", "In all 26 whole reactions that were checked against tabulated enthalpies (of metal halides, carbonyls and RuO₄), all four methods put the way from the gaseous precursor to the film too far uphill, by a mean 1.6 to 1.9 eV a molecule (47% to 57% of the mean size). Their spread doesn't show this error, and how it's shared among the steps is unknown.", "A random 75 early fragments were searched again, about three times as hard and from another seed. In rev-vdW-DF2 that found a state over 0.1 eV lower (3% of a mean formation energy) in 6 of them, by at most 0.8 eV. The larger ones among them had had about 50 to 65 starts on PET-MAD, where later ones have 112."], "first_starts_that_became_something_else_on_PET-MAD": {"Al(acac)* + H*": 26, "Al(CH3CH(O)CC(CH3)O)* + H*": 1, "AlH(CH3C(O)CC(CH3)O)* + H*": 1}, "formation_energy_eV": {"reaction": "Al(solid) + 5 CH4(g) + 2 H2O(g) → AlH(acac)* + 8 H2(g)", "rev-vdW-DF2": 1.24, "r²SCAN+rVV10": 1.52, "optB88-vdW": 0.91, "RPBE": 3.29, "range": "2.38 eV, 137% of their mean size (0.61 eV without RPBE)", "signs": "agree"}, "in_rev-vdW-DF2": {"bonded": "Al to 3 Rh; H to 1 Rh", "bonds_to_the_slab_Å": {"Al1–Rh(s)": [2.41, 2.5, 2.61], "H16–Rh(s)": [1.64]}, "own_bonds_Å": {"C2–C6": 1.49, "Al1–O7": 1.82, "C6–O7": 1.3, "C6–C8": 1.4, "C8–C10": 1.4, "C10–C11": 1.49, "Al1–O15": 1.83, "C10–O15": 1.3, "Al1–H16": 1.93}, "bader_charge_e": 1.0, "bader_charges_e": {"Al1": 2.25, "C2": 0.01, "C6": 0.71, "O7": -1.3, "C8": -0.05, "C10": 0.71, "C11": 0.01, "O15": -1.29}, "work_function_eV": {"clean": 5.43, "with_it": 4.11}, "d_band_centre_of_the_bonded_atoms_when_clean_eV": -1.77, "largest_move_of_a_slab_atom_Å": 0.18, "wavenumbers_cm-1": "18 29 44 65 84 123 131 143 162 178 236 268 345 373 386 410 528 537 616 630 682 706 787 930 934 997 1006 1007 1013 1168 1284 1330 1343 1346 1401 1409 1422 1425 1500 1519 1737 2889 2908 2993 2997 3056 3057 3120", "poses_and_their_eV_above_it_on_the_structures_mesh": [["Al to 3 Rh; H to 1 Rh", 0.0], ["Al to 3 Rh; C to 1 Rh (×2); O to 1 Rh; H to 1 Rh", 0.16], ["Al to 3 Rh; C to 1 Rh (×2); O to 1 Rh; H to 1 Rh", 0.24]], "structure_Å": "Al1 0.00 0.00 1.98; C2 -1.09 3.26 4.05; H3 -1.91 3.50 4.74; H4 -0.13 3.61 4.46; H5 -1.24 3.81 3.10; C6 -1.00 1.81 3.73; O7 0.08 1.44 3.10; C8 -2.04 0.92 4.04; H9 -2.92 1.31 4.54; C10 -1.97 -0.46 3.79; C11 -3.06 -1.39 4.19; H12 -3.58 -1.71 3.26; H13 -2.63 -2.30 4.63; H14 -3.78 -0.93 4.87; O15 -0.97 -1.01 3.16; H16 1.73 -0.83 1.78; Rh(s) -1.36 -0.69 0.00; Rh(s) 1.44 -0.70 0.17; Rh(s) 0.03 1.70 0.01"}, "run_times": ["a search for a fragment's poses with the learned potential PET-MAD (80 atoms): 619 s on 16 vCPUs (Intel Xeon).", "relaxations with a learned potential, and not DFT (80 atoms): 23 s on one shared H100.", "rev-vdW-DF2 relaxation of a slab, 6 runs (64 to 80 atoms): 27 to 868 s each on 16 vCPUs (AMD EPYC, Intel Xeon).", "rev-vdW-DF2 single point on a slab, with a search for lower electronic states, 3 runs (64 to 80 atoms): 18 to 337 s each on 16 vCPUs (AMD EPYC).", "r²SCAN+rVV10 single point on a slab, with a search for lower electronic states, 2 runs (64 to 80 atoms): 101 to 404 s each on 16 vCPUs (AMD EPYC, Intel Xeon).", "optB88-vdW single point on a slab, with a search for lower electronic states, 2 runs (64 to 80 atoms): 40 to 135 s each on 16 vCPUs (AMD EPYC, Intel Xeon).", "RPBE single point on a slab, with a search for lower electronic states, 2 runs (64 to 80 atoms): 29 to 45 s each on 16 vCPUs (AMD EPYC).", "rev-vdW-DF2 force constants of an adsorbate by finite differences in the DFT code, 3 runs (80 atoms): 530 to 1,564 s each on 16 vCPUs (AMD EPYC, Intel Xeon)."]}